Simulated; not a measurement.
{"formula": "Cs2CePd3F12", "space_group": "R-3m", "property": "orbital make-up of the electronic states", "method": {"name": "r²SCAN, with Löwdin's projections of the states", "program": "our DFT code", "known_error": "In our tests on 61 crystals, our DFT code and VASP agreed within 0.05 eV on a centre and 1 point on a share nine times in ten, but another choice of orbitals often changes a share by 10 to 60% of itself, and typically moves a centre by 0.1 eV, or by 0.3 for an early metal's d and 0.7 for a metal's p."}, "notes": ["Our DFT code projects the states on free atoms' orbitals, made orthogonal by Löwdin's method, and our own script averages over energy, so counts and shares are approximate.", "A shell's centre is the mean energy of the middle 80% of its filled states, over all its element's atoms, and its marks are the means around their 10% and 90% points. Its count includes its share of the bonds, so a formally empty shell has one too.", "What a shell has below the lowest energy that is counted, as in the 2s bands of N, O and F, is left out, so its count can be short.", "Energies are from the valence-band top, and states are counted down to −12 eV, or −17 for Cs 5p. A shell may have gaps between its marks, so its centre is a mean and needn't be a level. Weight in a distant band can pull a mark far out, and the centre too.", "The shares of the highest filled and the lowest empty state are means over any states that are degenerate with them. Those within 0.3 eV can differ, since a flatter band nearby can outweigh that state.", "The rest of the states lies in shells that aren't named, such as most elements' outer s, or in no orbital, as between the atoms. Most metals' empty p shells aren't projected on, so their neighbours' counts and shares take in part of that weight.", "The empty d shell of Cs isn't projected on, so the other atoms' shares take in part of that weight.", "The d shell of Ce is wide enough to take in part of the neighbours' states, so its weight in the filled states can be too high.", "These states are calculated without spin–orbit coupling, which would split Ce 4f and Cs 5p.", "The remaining notes are on the crystal's structure and ground state.", "In our tests on compounds of Rh, Ir, Pd, Pt or Au with oxygen or a halogen, the gap in r²SCAN was typically 30 to 50% narrower than HSE06's, which may itself be too wide."], "values": {"filled_shells": {"Cs 5p": {"electrons_per_atom": 6.0, "centre_eV": -6.42, "lower_mark_eV": -6.7, "upper_mark_eV": -5.4}, "Ce 5d": {"electrons_per_atom": 1.2, "centre_eV": -3.61, "lower_mark_eV": -5.0, "upper_mark_eV": -3.3}, "Ce 4f": {"electrons_per_atom": 0.8, "centre_eV": -2.63, "lower_mark_eV": -3.0, "upper_mark_eV": -2.0}, "Pd 4d": {"electrons_per_atom": 8.4, "centre_eV": -1.55, "lower_mark_eV": -5.9, "upper_mark_eV": -0.2}, "F 2p": {"electrons_per_atom": 5.5, "centre_eV": -3.82, "lower_mark_eV": -6.3, "upper_mark_eV": -2.0}}, "shares_within_0.3_eV_of_the_valence_band_top_percent": {"Pd 4d": 77, "F 2p": 16, "the rest": 7}, "shares_within_0.3_eV_of_the_conduction_band_bottom_percent": {"Pd 4d": 65, "F 2p": 28, "the rest": 7}, "shares_of_the_highest_filled_state_percent": {"Pd 4d": 78, "F 2p": 15, "Ce 4f": 1, "the rest": 6}, "shares_of_the_lowest_empty_state_percent": {"Pd 4d": 66, "F 2p": 27, "the rest": 7}}, "structure": {"cell": {"a": 6.842, "c": 24.776}, "sites": [["Cs", "6c", 0, 0, 0.38], ["Ce", "3a", 0, 0, 0], ["Pd", "9d", 0.5, 0, 0.5], ["F", "18h", 0.1396, 0.8604, 0.1969], ["F", "18h", 0.1528, 0.8472, 0.9526]], "relaxed_in": "r²SCAN", "starting_structure": "a calculated one from the Alexandria database"}, "ground_state": {"method": "r²SCAN", "program": "our DFT code", "energy_above_hull_meV_per_atom": 92, "magnetic_order": "none"}, "notes_on_the_results": {"notes": ["The highest energy at which Cs 5p holds most of the states is −6.29 eV, with no empty range between that and the next filled states."]}, "run_times": {"this_property": ["Our DFT code, r²SCAN single point with density of states (18 atoms, 5×5×5 k-mesh, 10×10×10 k-mesh for the density of states): 52 s on 16 vCPUs (Intel Xeon)."]}}